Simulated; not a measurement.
{"formula": "CsEu2I5", "space_group": "P2_1/c", "property": "orbital make-up of the electronic states", "method": {"name": "r²SCAN+rVV10, with Löwdin's projections of the states", "program": "our DFT code", "known_error": "In our tests on 61 crystals, our DFT code and VASP agreed within 0.05 eV on a centre and 1 point on a share nine times in ten, but another choice of orbitals often changes a share by 10 to 60% of itself, and typically moves a centre by 0.1 eV, or by 0.3 for an early metal's d and 0.7 for a metal's p."}, "notes": ["Our DFT code projects the states on free atoms' orbitals, made orthogonal by Löwdin's method, and our own script averages over energy, so counts and shares are approximate.", "A shell's centre is the mean energy of the middle 80% of its filled states, over all its element's atoms, and its marks are the means around their 10% and 90% points. Its count includes its share of the bonds, so a formally empty shell has one too.", "Energies are from the valence-band top, and states are counted down to −12 eV, or −17 for Cs 5p, Eu 5d and I 5p. A shell may have gaps between its marks, so its centre is a mean and needn't be a level. Weight in a distant band can pull a mark far out, and the centre too.", "The shares of the highest filled and the lowest empty state are means over any states that are degenerate with them. Those within 0.3 eV can differ, since a flatter band nearby can outweigh that state.", "The rest of the states lies in shells that aren't named, such as most elements' outer s, or in no orbital, as between the atoms. Most metals' empty p shells aren't projected on, so their neighbours' counts and shares take in part of that weight.", "The empty d shell of Cs isn't projected on, so the other atoms' shares take in part of that weight.", "The d shell of Eu is wide enough to take in part of the neighbours' states, so its weight in the filled states can be too high.", "These states are calculated without spin–orbit coupling, which would split Cs 5p, Eu 4f and I 5p.", "The remaining notes are on the crystal's structure and ground state.", "r²SCAN can make the volume of a compound of divalent Eu 5% too small.", "r²SCAN puts europium's filled 4f states too high, so the real gap may be much wider than r²SCAN's.", "With spin–orbit coupling a gap in r²SCAN+rVV10 is usually too narrow, so it needn't be nearer the real one than the gap without.", "r²SCAN+rVV10 can choose the wrong magnetic order, or give one to a crystal that really has none."], "caution": "The crystal's structure or ground state is in some doubt; see the notes after the results.", "values": {"filled_shells": {"Cs 5p": {"electrons_per_atom": 6.0, "centre_eV": -9.68, "lower_mark_eV": -9.7, "upper_mark_eV": -9.6}, "Eu 5d": {"electrons_per_atom": 1.3, "centre_eV": null, "lower_mark_eV": null, "upper_mark_eV": -2.9}, "Eu 4f": {"electrons_per_atom": 7.0, "centre_eV": -0.16, "lower_mark_eV": -0.3, "upper_mark_eV": 0.0}, "I 5p": {"electrons_per_atom": 5.4, "centre_eV": -3.68, "lower_mark_eV": -4.8, "upper_mark_eV": -2.7}}, "shares_within_0.3_eV_of_the_valence_band_top_percent": {"Eu 4f": 99, "I 5p": 1}, "shares_within_0.3_eV_of_the_conduction_band_bottom_percent": {"Eu 5d": 78, "I 5p": 4, "the rest": 17}, "shares_of_the_highest_filled_state_percent": {"Eu 4f": 98, "I 5p": 2, "Eu 5d": 1}, "shares_of_the_lowest_empty_state_percent": {"Eu 5d": 74, "I 5p": 4, "Eu 4f": 1, "the rest": 22}, "other_spins_edge_below_the_valence_band_top_eV": 2.36, "other_spins_edge_above_the_conduction_band_bottom_eV": 0.43, "top_and_bottom_have_opposite_spins": false}, "structure": {"cell": {"a": 10.152, "b": 9.023, "c": 14.123, "beta": 90.41}, "sites": [["Cs", "4e", 0.0071, 0.0612, 0.3326], ["Eu", "4e", 0.2547, 0.5761, 0.4926], ["Eu", "4e", 0.4983, 0.5328, 0.1802], ["I", "4e", 0.0398, 0.1789, 0.0728], ["I", "4e", 0.2779, 0.6842, 0.7178], ["I", "4e", 0.2863, 0.1568, 0.8142], ["I", "4e", 0.291, 0.5439, 0.9975], ["I", "4e", 0.4562, 0.1642, 0.0958]], "relaxed_in": "r²SCAN+rVV10", "starting_structure": "a calculated one from the Materials Project"}, "ground_state": {"method": "r²SCAN+rVV10", "program": "our DFT code", "energy_above_hull_meV_per_atom": 0, "magnetic_order": "ferromagnetic", "kind_of_order_is_decided_in_this_method": false}, "notes_on_the_results": {"notes": ["Part of Eu 5d lies far down, among the s bands, which pull its lower mark down to −13.8 eV, and can pull its centre too, which comes out at −5.53 eV, so neither is given as a value.", "The highest energy at which Cs 5p holds most of the states is −9.59 eV, and the next band begins 4.25 eV above that.", "The remaining notes are on the crystal's structure and ground state.", "The magnetic order is undecided, since the lowest states are too close to rank with confidence.", "The gap depends on the order: in r²SCAN+rVV10 and on the same k-points, another state, with opposed spins and no net moment, has a gap that is 0.06 eV wider.", "The ground state's band edges weren't searched for again with spin–orbit coupling, so its gap with that may be too wide."]}, "run_times": {"this_property": ["Our DFT code, r²SCAN+rVV10 single point with density of states (32 atoms, 3×3×3 k-mesh, 144-point k-mesh for the density of states, spin-polarised): 12 min on 16 vCPUs (AMD EPYC)."]}}